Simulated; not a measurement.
{"formula": "CaMgSi", "space_group": "Pnma", "property": "relaxed structure and ground state", "method": {"name": "BEEF-vdW", "program": "VASP 6.6.1", "in_general": "The crystal is relaxed with density functional theory in VASP, a plane-wave PAW code, using BEEF-vdW, a nonlocal van der Waals functional that was trained on molecules, solids and surfaces, with spin. DFT starts from a learned potential's guess (PET-MAD or PET-OMat) where that lies near the starting structure, and from the starting structure too where the guess goes far. A few collinear magnetic orders are tried wherever a moment survives, and the relaxation keeps the starting symmetry unless such an order lowers it. All this is at 0 K, for perfectly ordered crystals, without zero-point energy, spin–orbit coupling or a Hubbard U. VASP gives the energies, forces and stresses, and our own optimiser moves the atoms and the cell, with the stress corrected for the finite cutoff."}, "structure": {"cell": {"a": 7.472, "b": 4.436, "c": 8.318}, "sites": [["Ca", "4c", 0.0198, 0.25, 0.1804], ["Mg", "4c", 0.1438, 0.25, 0.5635], ["Si", "4c", 0.2693, 0.25, 0.8849]], "relaxed_in": "BEEF-vdW", "starting_structure": "a measured one from the Crystallography Open Database", "before_relaxation": {"space_group": "Pnma", "cell": {"a": 7.475, "b": 4.427, "c": 8.315}, "sites": [["Ca", "4c", 0.0194, 0.25, 0.1808], ["Mg", "4c", 0.1442, 0.25, 0.5638], ["Si", "4c", 0.2707, 0.25, 0.8856]]}}, "values": {"volume_Å3_per_atom": 22.97, "density_g_per_cm3": 2.23, "formation_energy_eV_per_atom": -0.426, "band_gap_eV": 0.0, "magnetic_order": "none"}, "measured": ["Measured at an unlisted temperature: a = 7.475 Å, b = 4.427 Å and c = 8.315 Å (Whalen et al., Chemistry of Materials, 2010; COD 4000954). The relaxed volume is 0.2% larger. In the measured cell, the relaxed fractional coordinates put every atom within 0.02 Å of its measured place."], "notes_on_the_results": {"notes": ["Relaxed CaMgSi: space group Pnma, 12 atoms in the primitive cell, 22.97 Å³ per atom, 2.23 g/cm³", "Neighbours: Ca has 5 Si (1 at 3.09, 2 at 3.14 and 2 at 3.21 Å), 6 Mg at 3.31 to 3.49 Å and 2 Ca at 3.74 Å. Mg has 4 Si (2 at 2.75 and 2 at 2.83 Å), 2 Mg at 3.26 Å and 6 Ca at 3.31 to 3.49 Å. Si has 4 Mg (2 at 2.75 and 2 at 2.83 Å) and 5 Ca (1 at 3.09, 2 at 3.14 and 2 at 3.21 Å).", "Formation energy: −0.426 eV per atom, from fcc Ca (space group Fm-3m), hcp Mg (space group P6_3/mmc) and Si (space group Fd-3m).", "Magnetism: no moments survive from a start with parallel spins.", "Band gap (BEEF-vdW): none, or under 0.05 eV, as the valence and conduction bands touch or nearly do. They are at most 0.01 eV apart, and the search goes no further. The density of states at the Fermi level, averaged over about 0.1 eV, is 0.02 per eV per atom."]}, "run_times": {"this_calculation": ["VASP, BEEF-vdW single point, 2 runs (12 atoms): 54 s (24 k-points, spin-polarised, light settings) and 2.4 min (168 k-points) on 16 vCPUs.", "The learned potential PET-OMat, finite-difference Hessian to precondition DFT's relaxation (12 atoms): 12 s on 4 vCPUs (AMD EPYC).", "VASP, BEEF-vdW relaxation (12 atoms, 72 k-points, 4 steps): 5.0 min on 16 vCPUs (AMD EPYC).", "VASP, BEEF-vdW single point with band energies (12 atoms, 168 k-points, bands at 400 k-points): 14 min on 16 vCPUs (AMD EPYC).", "Together these used 5.8 vCPU-hours."]}}